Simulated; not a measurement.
{"formula": "BaPt2SnSb", "space_group": "P2_1/m", "property": "relaxed structure and formation energy", "method": {"name": "r²SCAN", "program": "our DFT code", "known_error": "On compounds other than oxides and halides in our tests, it missed measured formation enthalpies by 0.06 eV per atom and volumes by 1.6% on average. Its competing phases and elements may have used any of our builds. Put on one zero, their energies agreed within 0.13 meV per atom in nine of ten, but about one magnetic run in fifty ended in another state."}, "notes": ["A learned potential took the relaxation's first steps, and DFT finished it. No distortion of lower symmetry was looked for, except any that an order of spins or orbitals brings, so the crystal may be unstable against one.", "The values with spin–orbit coupling rest on a further run, with no atom moved. All the others leave it out. In our tests on six compounds, our DFT code and VASP differed by 0.01 eV per atom on average in the coupling's effect on the formation energy.", "The hull is built from a list of measured and predicted phases of these elements, in the same method. Most of those were relaxed by a learned potential and then loosely by DFT, which in a few left the potential's cell as it was.", "In our tests the cohesive energies of 22 transition metals missed by 0.4 eV per atom on average, and a compound carries its elements' errors in proportion.", "The states at the Fermi level are averaged over about 0.1 eV.", "A label such as Pt1 counts that element's sites, in the structure's order.", "The formation energy is relative to bcc Ba, fcc Pt, grey Sn and rhombohedral Sb.", "Our list of phases has no other structure of this formula, so none was compared.", "r²SCAN puts grey tin, the reference for Sn, about 0.1 eV per atom too far below white tin, the metal (against the real difference in Mehl et al., arXiv:2010.07168). So a metal's formation energy can be about 0.1 eV too high for each Sn atom, as our fit to measured intermetallics also finds, with a wide scatter. That changes its energy above the hull only where elemental Sn is a competing phase."], "values": {"formation_energy_eV_per_atom": -0.897, "energy_above_hull_meV_per_atom": 3, "cohesive_energy_eV_per_atom": 4.74, "band_gap_eV": 0.0, "states_at_fermi_level_per_eV_per_atom": 0.45, "unenhanced_sommerfeld_coefficient_mJ_per_K2_per_mol_of_atoms": 1.07, "density_g_per_cm3": 10.55, "volume_Å3_per_atom": 24.17, "magnetic_order": "none", "formation_energy_with_spin_orbit_eV_per_atom": -0.866, "band_gap_with_spin_orbit_eV": 0.0, "states_at_fermi_level_with_spin_orbit_per_eV_per_atom": 0.44, "dimensions_of_bonding": 3, "is_polar": false, "nearest_neighbours_Å": {"Pt–Sb": 2.69, "Pt–Sn": 2.71, "Ba–Pt": 3.3}, "neighbours": {"Ba": "8 Pt at 3.30 to 3.79 Å, 4 Sb (2 at 3.54 and 2 at 3.69 Å) and 4 Sn (2 at 3.61, 1 at 3.62 and 1 at 3.64 Å) [1 more Sb at 3.94 Å]", "Pt1": "4 Sn (2 at 2.71, 1 at 2.73 and 1 at 2.74 Å), 1 Sb at 2.74 Å and 4 Ba (2 at 3.61 and 2 at 3.65 Å)", "Pt2": "4 Sb (1 at 2.69, 2 at 2.72 and 1 at 2.77 Å), 2 Pt at 3.00 Å and 4 Ba (1 at 3.30, 2 at 3.56 and 1 at 3.79 Å) [2 more Pt at 3.75 Å]", "Sn": "4 Pt (2 at 2.71, 1 at 2.73 and 1 at 2.74 Å), 4 Sn (2 at 3.34 and 2 at 3.37 Å) and 4 Ba (2 at 3.61, 1 at 3.62 and 1 at 3.64 Å)", "Sb": "5 Pt at 2.69 to 2.77 Å and 4 Ba (2 at 3.54 and 2 at 3.69 Å) [1 more Ba at 3.94 Å]"}, "lowest_mixture_of_other_formulas": [{"formula": "BaPtSb", "space_group": "P-6m2", "share_of_atoms": 0.6, "formation_energy_eV_per_atom": -1.094, "structure_is_from": "the Materials Project"}, {"formula": "PtSn", "space_group": "P6_3/mmc", "share_of_atoms": 0.4, "formation_energy_eV_per_atom": -0.607, "structure_is_from": "the Materials Project"}], "energy_above_that_mixture_meV_per_atom": 3}, "structure": {"cell": {"a": 4.775, "b": 4.713, "c": 10.746, "beta": 91.37}, "sites": [["Ba", "2e", 0.2416, 0.25, 0.2453], ["Pt", "2e", 0.2582, 0.25, 0.6248], ["Pt", "2e", 0.806, 0.25, 0.0028], ["Sn", "2e", 0.752, 0.25, 0.5003], ["Sb", "2e", 0.2891, 0.25, 0.8793]], "relaxed_in": "r²SCAN", "before_relaxation": {"source": "a calculated one from the Open Quantum Materials Database", "space_group": "P2_1/m", "cell": {"a": 4.82, "b": 4.752, "c": 10.774, "beta": 91.38}, "sites": [["Ba", "2e", 0.2413, 0.25, 0.2452], ["Pt", "2e", 0.2585, 0.25, 0.626], ["Pt", "2e", 0.8056, 0.25, 0.0023], ["Sn", "2e", 0.7517, 0.25, 0.5005], ["Sb", "2e", 0.2904, 0.25, 0.8798]]}}, "notes_on_the_results": {"notes": ["The relaxed crystal is itself among the listed phases, one from OQMD.", "No lower state came from starting with parallel or opposed spins."]}, "run_times": {"relaxation_and_ground_state": ["The learned potential PET-MAD, first guess at the structure, which DFT may not use (10 atoms): 9 s on 4 vCPUs (Intel Xeon).", "Our DFT code, r²SCAN single point, 3 runs (10 atoms): from 14 s (40 k-points, spin-polarised) to 16 s (128 k-points, light settings) on 4 vCPUs (AMD EPYC), summing to 45 s.", "Our DFT code, r²SCAN single point, 9 runs: from 9 s (10 atoms, 128 k-points, spin-polarised, light settings) to 31 s (20 atoms, 64 k-points, spin-polarised, light settings) on 16 vCPUs (AMD EPYC), summing to 2.4 min.", "Our DFT code, r²SCAN relaxation, 2 runs (10 atoms, 5 steps): 15 s (168 k-points) and 28 s (384 k-points) on 16 vCPUs (AMD EPYC).", "Our DFT code, r²SCAN single point with band energies (10 atoms, 196 k-points, bands at 265 k-points): 17 s on 16 vCPUs (AMD EPYC).", "Our DFT code, r²SCAN single point with density of states (10 atoms, 72 k-points, 576-point k-mesh for the density of states): 15 s on 16 vCPUs (AMD EPYC).", "Our DFT code, r²SCAN+SOC single point with density of states (10 atoms, 72 k-points, 576-point k-mesh for the density of states): 52 s on 16 vCPUs (AMD EPYC).", "Together these used 76 vCPU-minutes."]}}